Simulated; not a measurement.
{"formula": "AgInCr4Te8", "space_group": "F-43m", "property": "plasma frequency and Fermi velocity", "method": {"name": "r²SCAN+rVV10", "program": "The DFT code and BoltzTraP2 26.3.1", "known_error": "In our tests on 28 metals, its plasma frequencies missed the measured ones by 13% in the median and were mostly too high, most of all in the magnets Fe and FeSn, at 1.7 and 2.6 times the measured."}, "notes": ["BoltzTraP2 interpolated the bands from 72 irreducible k-points. The sums over the Fermi surface are at 300 K, without spin–orbit coupling. The plasma frequency is Drude's, unscreened. All electrons are taken to have one mean free path λ, which isn't calculated. Correlations that make electrons heavier are left out.", "These are the figures of the magnetic order that is given, and can change much with that order.", "The remaining notes are on the crystal's structure and ground state.", "r²SCAN+rVV10 can give a metal moments that are too large, or that the real one lacks, and can choose the wrong order."], "caution": "Some of these results are doubtful; see the notes after them.", "values": {"plasma_frequency_eV": 0.41, "rms_fermi_velocity_1e5_m_per_s": 2.26, "resistivity_times_mean_free_path_1e-16_ohm_m2": 821, "spin_polarisation_of_current_percent": -51}, "structure": {"cell": {"a": 11.57}, "sites": [["Ag", "4a", 0, 0, 0], ["In", "4c", 0.25, 0.25, 0.25], ["Cr", "16e", 0.6288, 0.6288, 0.6288], ["Te", "16e", 0.389, 0.389, 0.389], ["Te", "16e", 0.8628, 0.8628, 0.8628]], "relaxed_in": "r²SCAN+rVV10", "starting_structure": "a calculated one, made by putting other elements into a structure from the Materials Project or the Crystallography Open Database and relaxing it with the learned potential PET-OMat"}, "ground_state": {"method": "r²SCAN+rVV10", "program": "dft", "energy_above_hull_meV_per_atom": 0, "magnetic_order": "ferromagnetic"}, "notes_on_the_results": {"notes": ["The mean plasma frequency is 0.20 eV for the majority spin and 0.35 eV for the minority spin, which add in squares. In these sums the two spins have 0.02 and 0.01 states per eV and atom, with root-mean-square velocities of 1.33 and 3.68 × 10⁵ m/s. With one relaxation time, the current's spin polarisation is 51%, in favour of the minority spin.", "In this method it has few carriers, whose number rests on a slight overlap of the bands, so these figures are only rough.", "The remaining notes are on the crystal's structure and ground state.", "The ground state's bands, in r²SCAN+rVV10, touch or overlap only slightly, and that functional can close a real gap."]}, "run_times": {"this_property": ["r²SCAN+rVV10 single point with band energies, 5 runs (14 atoms, 6×6×6 k-mesh, spin-polarised): from 20 s (bands at 16 k-points) to 1.8 min (bands at 320 k-points) on 16 vCPUs (AMD EPYC), summing to 5.0 min.", "BoltzTraP2, band interpolation and Boltzmann transport, 3 runs (14 atoms, 11 bands): from 3 s (72 irreducible k-points) to 4 s (29 irreducible k-points) on 4 vCPUs (AMD EPYC), summing to 11 s.", "Together these used 81 vCPU-minutes."]}}